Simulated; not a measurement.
{"formula": "KCdF3", "space_group": "Pm-3m", "property": "effective masses", "method": {"name": "r²SCAN without spin–orbit coupling or phonons, as the bare bands' conductivity masses, averaged over each edge's carriers at 300 K", "program": "The DFT code and BoltzTraP2 26.3.1", "known_error": "In our tests against HSE06 with spin–orbit coupling, r²SCAN's mean masses were 8% off for the electrons of 12 semiconductors and 13% off for the holes of nine, which were mostly too light."}, "notes": ["The distance to the next band is the least at one k-point, among the states within 0.1 eV of the edge.", "The remaining notes are on the crystal's structure and ground state.", "A real form can lie above another if it is made at high pressure or temperature. DFT can also misrank two forms, as r²SCAN puts rutile above anatase, and hcp Co above bcc.", "The gap of a halide in r²SCAN is typically 25 to 35% too narrow, by our tests."], "values": {"electron_mass_mₑ": 0.48, "electron_density_of_states_mass_mₑ": 0.47, "effective_density_of_conduction_states_at_300_K_per_cm3": 8.1e+18, "conduction_bottom_at": "Γ", "distance_to_the_next_conduction_band_eV": 4.95, "hole_mass_mₑ": 1.0, "hole_density_of_states_mass_mₑ": 6.9, "effective_density_of_valence_states_at_300_K_per_cm3": 4.6e+20, "valence_top_at": "R", "distance_to_the_next_valence_band_eV": 0.0}, "structure": {"cell": {"a": 4.386}, "sites": [["K", "1a", 0, 0, 0], ["Cd", "1b", 0.5, 0.5, 0.5], ["F", "3c", 0, 0.5, 0.5]], "relaxed_in": "r²SCAN", "starting_structure": "a calculated one from the Materials Project"}, "ground_state": {"method": "r²SCAN", "program": "dft", "energy_above_hull_meV_per_atom": 27, "magnetic_order": "none"}, "notes_on_the_results": {"notes": ["Two bands meet at the valence top.", "The remaining notes are on the crystal's structure and ground state.", "The crystal lies 27 meV per atom above another structure of this formula, a measured one (COD 1530090) in space group Pnma."]}, "run_times": {"this_property": ["r²SCAN single point with band energies, 7 runs (5 atoms, 108 k-points): from 5 s (bands at 31 k-points) to 16 s (bands at 320 k-points) on 4 vCPUs (AMD EPYC), summing to 57 s.", "BoltzTraP2, band interpolation and Boltzmann transport (5 atoms, 3 bands, 375 irreducible k-points): 21 s on 4 vCPUs (AMD EPYC).", "Together these used 5.2 vCPU-minutes."]}}